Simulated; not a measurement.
{"formula": "LaIr3Al2", "space_group": "P6/mmm", "property": "Mössbauer parameters", "of": {"nucleus": "193Ir"}, "method": {"name": "r²SCAN", "program": "dft", "known_error": "These runs use's own PAW data, which differ from the ground state's."}, "notes": ["Spin–orbit coupling is left out, which can move the gradients at and beside Ir. In our tests it moved some heavy elements' by next to nothing, and Bi's in Bi₂Se₃ by over half.", "Where the asymmetry is near 1, the signs and Vzz's axis say little.", "The line was fitted to shifts from −2.26 to +0.26 mm/s, so one outside that range may be further off."], "values": {"sites": {"Ir": {"isomer_shift_mm_per_s": 0.3, "quadrupole_splitting_mm_per_s": -3.39, "Vzz_1e21_V_per_m2": -19.4, "asymmetry": 0.92, "Vzz_axis": "at right angles to c"}}}, "structure": {"cell": {"a": 5.637, "c": 3.823}, "sites": [["La", "1a", 0, 0, 0], ["Ir", "3g", 0.5, 0, 0.5], ["Al", "2c", "1/3", "2/3", 0]], "relaxed_in": "r²SCAN", "starting_structure": "a calculated one from the Alexandria database"}, "ground_state": {"method": "r²SCAN", "program": "dft", "energy_above_hull_meV_per_atom": 40, "magnetic_order": "none"}, "notes_on_the_results": {"notes": ["The parameters are for atoms at rest. Velocities are for the γ ray of 73 keV. The splitting has the sign of eQVzz, for the ground level's tabulated quadrupole moment Q of +751 mb (Stone, IAEA, INDC(NDS)-0833, 2021).", "By Löwdin's projections in the DFT code, Ir's d orbitals hold 8.15 electrons, and dxy + dx²−y² − (dxz + dyz)/2 − dz² is +0.25, with z along the axis of Vzz. These counts move charge from anions to cations, so they compare only between sites with like neighbours, and to about 0.03 electron. A positive imbalance makes Vzz more positive, but uneven p orbitals, which aren't counted, often outweigh it.", "The isomer shift is against Ir metal, from the density at the nucleus by a straight line that is fitted to the measured shifts of 7 sites. So few sites make the known error itself unsure, and five of them are complex ions, which we calculated in salts of our own choice."]}, "run_times": {"this_property": ["r²SCAN single point with electric field gradients (6 atoms, 4,725 k-points): 57 s on 4 vCPUs (Intel Xeon).", "r²SCAN single point with electric field gradients on a coarser k-mesh as a check (6 atoms, 2,057 k-points): 13 s on 4 vCPUs (Intel Xeon).", "r²SCAN single point (6 atoms, 1,053 k-points): 9 s on 4 vCPUs (AMD EPYC).", "Together these used 5.3 vCPU-minutes."]}}